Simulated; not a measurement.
{"formula": "LaTe3", "space_group": "Cmcm", "property": "sound speeds, the Debye temperature, and rough estimates of the thermal conductivity", "method": {"name": "Christoffel's equation for sound, starting from the crystal as relaxed in r²SCAN+D4", "program": "dft", "run_in": "r²SCAN+D4", "by_quantity": ["Debye temperature, longitudinal speed of sound, transverse speed of sound: r²SCAN+D4, from the elastic constants"], "in_general": "The elastic constants, from strained cells in the ground state's own method, give the speeds and the Debye temperature. Cahill's model gives the conductivity of a glass, and Slack's formula a rough one for the crystal, with no scattering calculated and the anharmonicity guessed from Poisson's ratio. In our test on 51 measured crystals, with r²SCAN's elastic constants, Slack's was typically off by a factor of 2.6, either way. The ground state's own program gives the stresses. Our own scripts fit the elastic constants to them, and apply the published formulas."}, "caution": "Some of these results are doubtful; see the notes after them.", "values": {"longitudinal_sound_speed_of_a_polycrystal_in_km/s": 3.22, "shear_sound_speed_of_a_polycrystal_in_km/s": 1.82, "Debye_mean_of_the_sound_speeds_in_km/s": 1.92, "highest_sound_speed_in_any_direction_in_km/s": 4.37, "lowest_sound_speed_in_any_direction_in_km/s": 1.36, "acoustic_impedance_of_a_polycrystal_in_MRayl": 21.4, "Debye_temperature_from_the_elastic_constants_in_K": 179, "least_lattice_thermal_conductivity_at_300_K_by_Cahill's_model_in_W/(m_K)": 0.36, "lattice_thermal_conductivity_at_300_K_by_Slack's_formula_in_W/(m_K)": null}, "structure": {"cell": {"a": 4.402, "b": 26.785, "c": 4.425}, "sites": [["La", "4c", 0, 0.1697, 0.25], ["Te", "4c", 0, 0.2954, 0.25], ["Te", "4c", 0, 0.5714, 0.25], ["Te", "4c", 0, 0.9285, 0.25]], "relaxed_in": "r²SCAN+D4", "starting_structure": "a calculated one from the Materials Project"}, "notes_on_the_results": {"notes": ["Sound, from the elastic constants by the DFT code's r²SCAN+D4: in a polycrystal 3.22 km/s lengthwise and 1.82 in shear, from a bulk modulus of 39.3 GPa, a shear modulus of 22.1 GPa and a density of 6.64 g/cm³. Its acoustic impedance is 21.4 MRayl.", "The three waves' speeds in km/s are 3.82, 2.75 and 1.36 along a; 2.64, 1.36 and 1.36 along b. Over all directions they range from 1.36 to 4.37.", "Debye temperature: 179 K, from a mean speed of 1.92 km/s, which is over the single crystal's directions and weights the slowest waves most.", "Cahill's model gives 0.36 W/(m K) at 300 K for the conductivity that its lattice would have as a glass, which is roughly the least that it could have.", "In r²SCAN+D4 it is a metal, whose electrons carry and scatter heat, so Slack's estimate is left out.", "A strain moves atoms by up to 0.10 Å, so a constant may depend on the strain's size.", "A scan of these strained cells with the program dftd4 found no sharp step in D4."]}, "run_times": {"this_calculation": ["r²SCAN+D4 relaxation in a fixed cell for the elastic constants, 7 runs (8 atoms, 15×15×15 k-mesh): from 2.4 min (3 steps) to 9.4 min (6 steps) on 16 vCPUs, summing to 53 min.", "r²SCAN+D4 single point for the elastic constants (8 atoms, 15×15×15 k-mesh): 76 s on 16 vCPUs (Intel Xeon).", "dftd4, D4 dispersion coefficients under strain (8 atoms): 1 s on 4 vCPUs (Intel Xeon).", "Together these used 14 vCPU-hours."]}}